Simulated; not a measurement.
{"material": "amorphous P₀.₇Ta₀.₃O₂.₅ on 3C-SiC", "family": "amorphous insulators on silicon, germanium and other cubic channels", "design": {"channel": "3C-SiC", "host": "P", "guest": "Ta", "share": 0.3, "nitrogen": 0}, "what": "one cell of amorphous P₀.₇Ta₀.₃O₂.₅", "formula": "Ta9O75P21", "method": "Quenched from the melt with the learned potential PET-MAD, which also gave the vibrations, and relaxed with its cell in r²SCAN (our DFT code). The gap with vibrations is from one snapshot, so its difference from the gap at rest is noisy. A gap is at Γ. It passes over one filled level for every 20 anions, and up to as many empty ones that are spread over fewer than ten atoms. The optical permittivity is from r²SCAN in VASP.", "check_against_measurements": {"summary": "This method failed its check, against internal photoemission from one group on 12 channels and photoemission from seven groups on silicon. Between channels, a change in the insulator's conduction edge over the channel's valence edge was 0.68 eV off (root mean square), where 0.5 was allowed and predicting no change gives 0.70. A change of insulator was 0.69 eV off for electrons, against 0.64, and 0.87 for holes, against 0.92. Without silica, both were about twice as far off as predicting no change. Against internal photoemission, the conduction edges of insulators other than silica lay 0.5 eV too low on silicon, on average, and 0.5 eV too high on germanium. Barriers for holes were 0.7 eV too high on average, and Al₂O₃'s and HfO₂'s on silicon 0.9 to 2.3 eV too high. Nine of the alloy channels weren't compared, SiGe among them. The channel's gap, which the barrier for electrons subtracts, is unchecked, as are the density, the permittivity and the bonds.", "properties": {}}, "caveats": ["By our own rule, a cell is partly crystallised if its cations' strongest Bragg peak is over half a perfect crystal's. Glassy ones have 0.15 to 0.4 of it, and some lie between.", "The hybrid's gaps of these glasses can miss those of real films by about 2 eV either way. Silica's is 9.9 eV against a measured 8.9 (Afanas'ev and Stesmans, 2000)."], "quench_ps": 14.1, "partly_crystallised": false, "density_g_cm3": 3.317, "optical_permittivity_zz": 2.501, "gap_ev": {"r2scan": 3.873, "hse06": 4.827, "dielectric_dependent_pbe0": 7.046, "dielectric_dependent_pbe0_with_vibrations": 6.742}, "cations": {"P": {"anions_around": 4.0, "median_bond_angstrom": 1.545}, "Ta": {"anions_around": 6.222, "median_bond_angstrom": 2.018}}, "largest_force_left_ev_angstrom": 0.039, "structure_from_learned_potential": {"lattice_angstrom": [[12.159, 0.0, 0.0], [0.0, 12.159, 0.0], [0.0, 0.0, 12.159]], "sites_fractional": [["P", 0.142, 0.1075, 0.6893], ["O", 0.222, 0.8364, 0.1691], ["P", 0.3154, 0.923, 0.6851], ["O", 0.7036, 0.681, 0.3228], ["P", 0.6177, 0.9308, 0.5322], ["O", 0.8957, 0.028, 0.979], ["O", 0.7247, 0.0132, 0.843], ["Ta", 0.433, 0.8278, 0.4647], ["O", 0.9531, 0.5448, 0.2596], ["O", 0.9873, 0.0283, 0.1837], ["Ta", 0.7434, 0.5772, 0.995], ["O", 0.5545, 0.4444, 0.6672], ["O", 0.5303, 0.9536, 0.4358], ["O", 0.3622, 0.2026, 0.2182], ["O", 0.2529, 0.8101, 0.7029], ["O", 0.364, 0.5036, 0.9886], ["O", 0.7396, 0.5195, 0.7202], ["P", 0.257, 0.1869, 0.2811], ["O", 0.0063, 0.2272, 0.1033], ["O", 0.1418, 0.7397, 0.338], ["O", 0.9632, 0.4824, 0.5759], ["P", 0.9486, 0.3162, 0.0347], ["O", 0.2863, 0.384, 0.8359], ["P", 0.5848, 0.4682, 0.1949], ["P", 0.2062, 0.8423, 0.2865], ["O", 0.6095, 0.5374, 0.4443], ["Ta", 0.678, 0.3866, 0.4372], ["O", 0.0057, 0.2784, 0.5866], ["O", 0.3095, 0.8544, 0.3608], ["O", 0.7593, 0.8748, 0.9896], ["O", 0.8712, 0.6088, 0.0828], ["O", 0.0231, 0.359, 0.3978], ["O", 0.5235, 0.3442, 0.4912], ["O", 0.7192, 0.3512, 0.5946], ["P", 0.1019, 0.6722, 0.4405], ["O", 0.2132, 0.21, 0.7223], ["O", 0.1189, 0.4159, 0.6895], ["Ta", 0.2645, 0.3534, 0.6829], ["P", 0.6808, 0.4194, 0.6939], ["O", 0.0765, 0.5567, 0.0886], ["O", 0.7788, 0.0774, 0.2539], ["O", 0.1847, 0.2878, 0.2998], ["P", 0.2533, 0.7018, 0.6269], ["P", 0.7744, 0.0014, 0.9565], ["O", 0.8491, 0.2518, 0.9949], ["P", 0.5973, 0.3625, 0.9008], ["O", 0.6403, 0.3997, 0.2852], ["O", 0.6434, 0.7088, 0.0351], ["P", 0.4672, 0.3766, 0.5981], ["O", 0.4789, 0.3781, 0.8597], ["O", 0.2367, 0.6021, 0.6894], ["O", 0.5928, 0.8421, 0.8738], ["O", 0.502, 0.3998, 0.139], ["O", 0.1196, 0.9384, 0.3221], ["Ta", 0.1199, 0.2364, 0.454], ["O", 0.733, 0.9266, 0.5022], ["O", 0.4737, 0.0859, 0.0504], ["O", 0.6671, 0.3317, 0.7952], ["O", 0.9203, 0.414, 0.1129], ["O", 0.7908, 0.2546, 0.1892], ["Ta", 0.5669, 0.9888, 0.7822], ["O", 0.0372, 0.1217, 0.3585], ["O", 0.3685, 0.4549, 0.5957], ["O", 0.597, 0.1859, 0.2199], ["Ta", 0.4802, 0.2168, 0.1013], ["P", 0.9565, 0.4618, 0.8569], ["O", 0.2606, 0.138, 0.3963], ["O", 0.7226, 0.0728, 0.0472], ["O", 0.5549, 0.8246, 0.5762], ["O", 0.0447, 0.0884, 0.7558], ["O", 0.1824, 0.0996, 0.2093], ["P", 0.3669, 0.3973, 0.9351], ["O", 0.9306, 0.382, 0.7532], ["P", 0.6004, 0.6306, 0.3561], ["P", 0.6801, 0.7835, 0.9396], ["O", 0.2333, 0.0113, 0.7199], ["P", 0.9679, 0.5388, 0.1338], ["O", 0.5056, 0.7119, 0.3886], ["P", 0.0042, 0.3874, 0.6458], ["O", 0.7541, 0.698, 0.8801], ["O", 0.1525, 0.7318, 0.5435], ["O", 0.5219, 0.1131, 0.8284], ["Ta", 0.9651, 0.497, 0.4112], ["O", 0.5339, 0.5699, 0.2556], ["O", 0.4185, 0.2787, 0.6606], ["Ta", 0.8678, 0.1252, 0.1163], ["O", 0.6346, 0.4792, 0.9305], ["O", 0.6823, 0.5121, 0.1274], ["O", 0.8438, 0.478, 0.9125], ["O", 0.8144, 0.4548, 0.4181], ["O", 0.1346, 0.5528, 0.4261], ["O", 0.3686, 0.2893, 0.0027], ["O", 0.5937, 0.0165, 0.6294], ["P", 0.7137, 0.187, 0.2659], ["O", 0.6029, 0.2766, 0.9887], ["O", 0.7137, 0.2343, 0.3846], ["P", 0.0779, 0.048, 0.2674], ["O", 0.2211, 0.3152, 0.5306], ["O", 0.3551, 0.714, 0.5526], ["O", 0.9775, 0.6685, 0.4465], ["O", 0.1324, 0.1097, 0.5631], ["O", 0.023, 0.5573, 0.8341], ["O", 0.415, 0.9239, 0.7599], ["O", 0.3466, 0.9321, 0.5652], ["O", 0.0143, 0.3685, 0.9371]]}, "structure_after_r2scan": {"lattice_angstrom": [[12.213, 0.174, 0.053], [0.174, 11.621, 0.337], [0.053, 0.337, 12.283]], "sites_fractional": [["P", 0.1452, 0.1084, 0.6956], ["O", 0.242, 0.8322, 0.1745], ["P", 0.3158, 0.9103, 0.6901], ["O", 0.7087, 0.6833, 0.3101], ["P", 0.6184, 0.9306, 0.5444], ["O", 0.8866, 0.0198, 0.9845], ["O", 0.7133, 0.018, 0.853], ["Ta", 0.4395, 0.8337, 0.4678], ["O", 0.9635, 0.5556, 0.2519], ["O", 0.9926, 0.024, 0.1867], ["Ta", 0.7417, 0.5777, 0.9984], ["O", 0.5476, 0.4543, 0.6514], ["O", 0.5335, 0.9649, 0.4472], ["O", 0.3628, 0.1994, 0.2199], ["O", 0.2626, 0.7855, 0.707], ["O", 0.3299, 0.5065, 0.9792], ["O", 0.7239, 0.5378, 0.7136], ["P", 0.2577, 0.1844, 0.2827], ["O", 0.0149, 0.222, 0.0961], ["O", 0.1831, 0.7215, 0.3508], ["O", 0.9474, 0.4849, 0.5672], ["P", 0.9586, 0.3225, 0.0311], ["O", 0.2817, 0.3773, 0.8277], ["P", 0.5818, 0.4666, 0.1949], ["P", 0.2238, 0.8379, 0.2902], ["O", 0.6138, 0.5347, 0.4371], ["Ta", 0.6837, 0.376, 0.4352], ["O", 0.0021, 0.2737, 0.5882], ["O", 0.3217, 0.868, 0.362], ["O", 0.7346, 0.8831, 0.0159], ["O", 0.8667, 0.6172, 0.0807], ["O", 0.0197, 0.3562, 0.3956], ["O", 0.535, 0.3249, 0.4964], ["O", 0.722, 0.3617, 0.5954], ["P", 0.1157, 0.6604, 0.4451], ["O", 0.219, 0.2113, 0.7159], ["O", 0.1104, 0.4201, 0.6783], ["Ta", 0.2634, 0.3695, 0.6722], ["P", 0.6722, 0.4327, 0.6869], ["O", 0.0753, 0.5822, 0.0746], ["O", 0.7855, 0.0661, 0.2484], ["O", 0.1848, 0.2903, 0.2985], ["P", 0.2665, 0.682, 0.6273], ["P", 0.7626, 0.009, 0.9659], ["O", 0.855, 0.2642, 0.9973], ["P", 0.5887, 0.3728, 0.8971], ["O", 0.6255, 0.3888, 0.2899], ["O", 0.6318, 0.7021, 0.0529], ["P", 0.4688, 0.374, 0.5886], ["O", 0.4714, 0.4023, 0.8586], ["O", 0.2611, 0.5697, 0.6879], ["O", 0.5692, 0.8539, 0.9027], ["O", 0.497, 0.4078, 0.1357], ["O", 0.1223, 0.9225, 0.3227], ["Ta", 0.1226, 0.2313, 0.4564], ["O", 0.7335, 0.9255, 0.5148], ["O", 0.4791, 0.0752, 0.0612], ["O", 0.6559, 0.3405, 0.7915], ["O", 0.9374, 0.4194, 0.1114], ["O", 0.7926, 0.2569, 0.1886], ["Ta", 0.5563, 0.992, 0.7911], ["O", 0.0388, 0.1148, 0.3608], ["O", 0.37, 0.4521, 0.5597], ["O", 0.6013, 0.1811, 0.2197], ["Ta", 0.4808, 0.2133, 0.1018], ["P", 0.9537, 0.4715, 0.8457], ["O", 0.2618, 0.1295, 0.3985], ["O", 0.7202, 0.0945, 0.0468], ["O", 0.5564, 0.8168, 0.5824], ["O", 0.049, 0.096, 0.7651], ["O", 0.1854, 0.0963, 0.2138], ["P", 0.3538, 0.3996, 0.9276], ["O", 0.9262, 0.385, 0.7512], ["P", 0.6054, 0.6347, 0.347], ["P", 0.6615, 0.7917, 0.9631], ["O", 0.2285, 0.9954, 0.7279], ["P", 0.9728, 0.5527, 0.127], ["O", 0.5145, 0.7219, 0.3835], ["P", 0.9969, 0.3872, 0.6411], ["O", 0.7386, 0.7161, 0.8934], ["O", 0.1587, 0.71, 0.5543], ["O", 0.5004, 0.1191, 0.829], ["Ta", 0.9624, 0.5006, 0.4044], ["O", 0.5378, 0.5785, 0.2492], ["O", 0.4176, 0.2841, 0.6668], ["Ta", 0.8716, 0.1247, 0.114], ["O", 0.6333, 0.4871, 0.9295], ["O", 0.6863, 0.4976, 0.1289], ["O", 0.8447, 0.4884, 0.9078], ["O", 0.8156, 0.4475, 0.4008], ["O", 0.1355, 0.5327, 0.4386], ["O", 0.3696, 0.2863, 0.9991], ["O", 0.5906, 0.0152, 0.6389], ["P", 0.7174, 0.1802, 0.2636], ["O", 0.5937, 0.277, 0.9836], ["O", 0.7202, 0.2188, 0.3827], ["P", 0.08, 0.0427, 0.2706], ["O", 0.2171, 0.3163, 0.5283], ["O", 0.3632, 0.7029, 0.5498], ["O", 0.9934, 0.6792, 0.4341], ["O", 0.1353, 0.1019, 0.5702], ["O", 0.0148, 0.5717, 0.8118], ["O", 0.4153, 0.9108, 0.7621], ["O", 0.3439, 0.9279, 0.5704], ["O", 0.0197, 0.3778, 0.9299]]}, "run_times": ["r²SCAN and HSE06 on the channel's crystal in our DFT code (8 atoms): 9 s on 16 vCPUs (AMD EPYC).", "melt, quench and vibrations of the glass with PET-MAD, 6 runs (105 atoms): 1,469 to 3,062 s each on 4 vCPUs (AMD EPYC, Intel Xeon).", "r²SCAN relaxation of the glass in our DFT code, 6 runs (105 atoms): 200 to 850 s each on 16 vCPUs (AMD EPYC, Intel Xeon).", "levels of the glass in our DFT code, once with HSE06 and twice with dielectric-dependent PBE0, 6 runs (105 atoms): 244 to 574 s each on 16 vCPUs (AMD EPYC, Intel Xeon).", "melt and quench of the insulator on the channel with PET-MAD, 10 runs (234 atoms): 765 to 1,192 s each on 16 vCPUs (AMD EPYC).", "r²SCAN relaxation of the stack in our DFT code, 10 runs (234 atoms): 120 to 383 s each on 16 vCPUs (AMD EPYC, Intel Xeon)."]}